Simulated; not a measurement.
{"film": "amorphous Ga–Zn oxide (Ga:Zn = 2:1)", "defect": "an oxygen vacancy", "method": "Plane-wave PAW DFT in VASP 6.6.1, with the potentials In_d, Ga_d_GW, Zn, O and H, at 450 eV, in a periodic amorphous cell of about 72 metal atoms, made self-consistent at the one k-point (¼, ¼, ¼). Each run begins with a rough one in PBEsol, which in a charged cell gives a BRMIX warning, as it starts from neutral atoms. Every run is a single point at a structure that r²SCAN relaxed in our DFT code, in a cell that a learned potential had quenched. A defect's structure is a minimum from a search about one site. It needn't be the lowest there, nor its charge the stable one. The cell has one defect for about 100 O, and a uniform background cancels any charge. Its O are matched to the perfect film's by the least movement, which also names any vacant site, and a distance from the defect is from the nearest of that site and its H. r²SCAN and LAK are meta-GGAs, and HSE06 is a screened hybrid. A hyperfine coupling, as ESR or ENDOR sees it, is between the cell's one unpaired electron and a nucleus, with the atoms at rest, scalar relativity and no spin–orbit coupling. It has an isotropic (Fermi contact) part and a dipolar one, and its principal values include both. The core's polarisation is included for O, and left out for the metals. The nuclear g-factors are 5.586 for ¹H, −0.758 for ¹⁷O, 1.231 for ¹¹⁵In, 1.344 for ⁶⁹Ga and 0.350 for ⁶⁷Zn, from PySCF's table. An atom's spin is that within its own sphere, so the atoms' spins add up to less than one, and H's small sphere holds only about 37% of a neutral H atom's. The spread is the share of the atoms over which the spin lies, by the participation ratio of their spins' sizes. The pattern's standard deviation is that in field of all the ESR lines together, resolved splittings included, from the couplings of all the cell's In, Ga and H, taken as those isotopes, over all directions, at a g of 2 and in a much greater field. It isn't one line's width, and where one nucleus gives most of it, ESR may see separate lines. In, Ga and Zn count as bonded to O within 2.65, 2.35 and 2.5 Å, and to H within 2.45, 2.2 and 2.25, and H to O within 1.3.", "film's_making": "The film is modelled by 8 cubic, periodic and stoichiometric cells of 168 atoms, with no surface and no hydrogen of their own. A learned potential cooled each from a melt, at 10 K/ps from 1,900 to 700 K, at no pressure. r²SCAN relaxed the cells to zero pressure, though a cube keeps a shear stress of about 1 GPa, and aged them: it put a vacancy (neutral, and +2) or a proton at each O, or a hydride beside each metal atom, relaxed, undid that and relaxed again, and kept any form that was over 0.04 eV lower with no O–O or metal–metal bond. A wider search can still find lower ones. A sputtered or ALD film isn't made so, and its structure may differ.", "known_errors": "Such a form is almost never the stable one, and many sites have none. Of about 2,100, 99% lay over the mean of the two neighbouring charges in HSE06, and a neutral H atom by 1.7 to 3.2 eV. In eight small radicals in r²SCAN, each element's largest principal values were on average within 3% of those of PySCF with all electrons. In another, whose spin lies in a p orbital of O, r²SCAN's isotropic part there was 50% too large, and HSE06's 4%. At a Zn with spin in its d shell, the core's term that is left out can exceed the isotropic coupling. In six defects' cells in r²SCAN, four k-points moved the largest isotropic coupling by at most 3%, though in three the gap closed, so a larger cell, which wasn't tried, might not hold the electron so. LAK's and HSE06's values are at r²SCAN's structure, and would differ at their own. No second code has repeated a film.", "lab_check": "Against the largest principal values at ten nuclei, of interstitial Zn in ZnSe, H in CaF₂, muonium in MgO and the radicals ZnH, GaO and InO, HSE06's median miss was 5%, with eight within 30%, which passes our bars of 15% and three quarters. r²SCAN's was 5%, and LAK's 6%. But the only Ga and In among them, in GaO and InO, were 46 and 68% too small in HSE06, 30 and 44% in r²SCAN, and 10 and 12% in LAK. We found no measured coupling of a vacancy, or in a film.", "series": "Hyperfine couplings: oxygen vacancies in amorphous Ga–Zn oxide (Ga:Zn = 2:1)", "cell": {"name": "cell 5, site 133", "atoms_with_no_defect": "Ga48 Zn24 O96", "side_Å": 12.79, "film's_density_g/cm³": 5.08}, "charge": "+1", "metals_about_the_vacant_site_in_the_perfect_film": "Ga3", "atoms_within_4_Å_of_the_defect_or_described_below,_by_their_numbers_in_this_cell,_xyz_in_Å": "the vacant site: 0.00 0.00 0.00; Ga 23: 1.23 -0.44 1.07; Ga 25: -1.60 0.46 1.73; O 129: 0.56 -2.19 1.32; O 159: -0.72 2.05 1.59; O 82: 2.69 -1.13 0.13; O 141: -2.06 -0.82 -1.91; O 95: -2.76 -0.57 0.82; O 79: -0.97 -0.75 3.02; O 161: 1.73 0.35 2.75; Zn 56: -3.18 0.35 -0.85; Zn 68: 0.66 3.25 0.88; O 142: -0.78 1.87 -2.82; O 94: 2.47 2.31 0.87; Ga 5: -0.95 -2.50 2.25; O 101: -2.68 2.18 -0.75; Zn 59: 1.89 -3.00 0.15; Ga 16: -1.45 0.24 -3.29; O 111: 3.10 0.83 -1.92; O 80: 0.31 3.70 -0.92; O 126: 0.99 -3.38 -1.53; Zn 62: 1.11 -2.07 -3.11; Ga 40: -1.32 3.30 -1.71; O 98: 0.27 -0.49 -3.94; Ga 22: -1.99 2.99 2.52; Ga 20: -2.42 -0.35 4.50", "electrons": "one more than O²⁻, OH⁻, H⁻ and H₂ need", "spin's_spread": {"r²SCAN": 0.025, "LAK": 0.026, "HSE06": 0.023}, "atom_with_the_most_spin_in_its_sphere": {"r²SCAN": "Ga 23", "LAK": "Ga 23", "HSE06": "Ga 23"}, "nuclei,_which_are_any_H_and_the_atoms_with_the_most_spin_or_contact_density": [{"nucleus": "⁶⁹Ga of atom 23", "neighbours": "O at 1.86, 1.89 and 1.93 Å; nearest metal Zn at 2.80 Å", "from_the_defect_Å": 1.69, "in_the_perfect_film": "O at 1.84, 1.86, 1.86 and 1.89 Å; nearest metal Zn at 2.78 Å", "moved_from_there_Å": 0.26, "spin_in_s,_p_and_d": {"r²SCAN": "0.163 0.118 0.003", "LAK": "0.165 0.114 0.001", "HSE06": "0.170 0.120 0.006"}, "isotropic_coupling_MHz": {"r²SCAN": 3208, "LAK": 3303, "HSE06": 3310}, "principal_values_MHz": {"r²SCAN": [3132, 3135, 3356], "LAK": [3224, 3226, 3460], "HSE06": [3231, 3234, 3465]}}, {"nucleus": "¹⁷O of atom 129", "neighbours_(and_how_many_O_each_metal_has)": "Ga at 1.80 Å (4 O), Ga at 1.89 Å (3 O), Zn at 1.95 Å (4 O)", "from_the_defect_Å": 2.62, "in_the_perfect_film": "Ga at 1.80 Å (4 O), Ga at 1.86 Å (4 O), Zn at 1.92 Å (4 O)", "moved_from_there_Å": 0.41, "spin_in_s,_p_and_d": {"r²SCAN": "0.007 0.067 0.000", "LAK": "0.007 0.069 0.000", "HSE06": "0.007 0.065 0.000"}, "isotropic_coupling_MHz": {"r²SCAN": -62.6, "LAK": -64.4, "HSE06": -61.8}, "principal_values_MHz": {"r²SCAN": [-48.6, -49.2, -89.9], "LAK": [-50.9, -51.6, -90.6], "HSE06": [-48.0, -48.6, -88.9]}}, {"nucleus": "¹⁷O of atom 161", "neighbours_(and_how_many_O_each_metal_has)": "Ga at 1.85 Å (5 O), Ga at 1.90 Å (4 O), Ga at 1.93 Å (3 O)", "from_the_defect_Å": 3.27, "in_the_perfect_film": "Ga at 1.86 Å (4 O), Ga at 1.89 Å (4 O), Ga at 1.95 Å (5 O)", "moved_from_there_Å": 0.16, "spin_in_s,_p_and_d": {"r²SCAN": "0.007 0.052 0.000", "LAK": "0.007 0.053 0.000", "HSE06": "0.007 0.051 0.000"}, "isotropic_coupling_MHz": {"r²SCAN": -63.9, "LAK": -64.1, "HSE06": -65.5}, "principal_values_MHz": {"r²SCAN": [-53.2, -53.3, -85.2], "LAK": [-53.8, -53.9, -84.7], "HSE06": [-54.8, -54.9, -86.7]}}, {"nucleus": "⁶⁹Ga of atom 25", "neighbours": "O at 1.80, 1.82, 1.88 and 2.00 Å; nearest metal Ga at 2.68 Å", "from_the_defect_Å": 2.4, "in_the_perfect_film": "O at 1.80, 1.83, 1.87 and 1.89 Å; nearest metal Ga at 2.90 Å", "moved_from_there_Å": 0.54, "spin_in_s,_p_and_d": {"r²SCAN": "0.003 0.010 0.009", "LAK": "0.001 0.007 0.009", "HSE06": "0.003 0.011 0.009"}, "isotropic_coupling_MHz": {"r²SCAN": 60.4, "LAK": 31.9, "HSE06": 54.4}, "principal_values_MHz": {"r²SCAN": [48.0, 51.1, 82.0], "LAK": [19.1, 22.2, 54.5], "HSE06": [41.8, 44.6, 76.8]}}, {"nucleus": "⁶⁹Ga of atom 22", "neighbours": "O at 1.79, 1.83, 1.84 and 1.91 Å; nearest metal Ga at 2.68 Å", "from_the_defect_Å": 4.39, "in_the_perfect_film": "O at 1.80, 1.81, 1.85 and 1.90 Å; nearest metal Ga at 2.94 Å", "moved_from_there_Å": 0.5, "spin_in_s,_p_and_d": {"r²SCAN": "0.004 0.004 0.001", "LAK": "0.004 0.004 0.001", "HSE06": "0.004 0.004 0.000"}, "isotropic_coupling_MHz": {"r²SCAN": 78.5, "LAK": 75.5, "HSE06": 67.2}, "principal_values_MHz": {"r²SCAN": [75.7, 75.8, 84.0], "LAK": [72.4, 72.5, 81.6], "HSE06": [64.6, 64.7, 72.4]}}, {"nucleus": "⁶⁹Ga of atom 20", "neighbours": "O at 1.82, 1.95, 1.96, 2.01 and 2.10 Å; nearest metal Ga at 3.00 Å", "from_the_defect_Å": 5.12, "in_the_perfect_film": "O at 1.88, 1.93, 1.97, 2.00 and 2.10 Å; nearest metal Zn at 3.02 Å", "moved_from_there_Å": 0.42, "spin_in_s,_p_and_d": {"r²SCAN": "0.001 0.001 0.000", "LAK": "0.001 0.001 0.000", "HSE06": "0.001 0.001 0.000"}, "isotropic_coupling_MHz": {"r²SCAN": 21.5, "LAK": 18.4, "HSE06": 17.7}, "principal_values_MHz": {"r²SCAN": [20.9, 20.9, 22.7], "LAK": [17.8, 17.8, 19.6], "HSE06": [17.1, 17.1, 18.8]}}], "ESR_pattern's_standard_deviation_mT": {"whole": {"r²SCAN": 128.3, "LAK": 132.1, "HSE06": 132.3}, "without_the_nucleus_that_adds_most": {"r²SCAN": 4.3, "LAK": 3.6, "HSE06": 3.7}}, "run_times": ["r²SCAN single point with spin, and hyperfine couplings, in VASP (167 atoms): 1,283 s on 16 vCPUs (AMD EPYC).", "LAK single point with spin, and hyperfine couplings, in VASP (167 atoms): 1,317 s on 16 vCPUs (AMD EPYC).", "HSE06 single point with spin, and hyperfine couplings, in VASP (167 atoms): 4,107 s on 32 vCPUs (AMD EPYC)."]}